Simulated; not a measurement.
{"formula": "NaAl11O17", "space_group": "P6_3/mmc", "property": "relaxed structure and ground state", "method": {"name": "vdW-DF-cx", "program": "VASP 6.6.1", "in_general": "The crystal is relaxed with density functional theory in VASP, a plane-wave PAW code, using vdW-DF-cx, a nonlocal van der Waals functional, with spin. DFT starts from a learned potential's guess (PET-MAD or PET-OMat) where that lies near the starting structure, and from the starting structure too where the guess goes far. A few collinear magnetic orders are tried wherever a moment survives, and the relaxation keeps the starting symmetry unless such an order lowers it. All this is at 0 K, for perfectly ordered crystals, without zero-point energy, spin–orbit coupling or a Hubbard U. VASP gives the energies, forces and stresses, and our own optimiser moves the atoms and the cell, with the stress corrected for the finite cutoff.", "caveats": ["Real β-alumina has extra Na and O, disordered in its conducting planes. This is the ideal NaAl₁₁O₁₇."]}, "values": {"volume_Å3_per_atom": 10.72, "density_g_per_cm3": 3.16, "formation_energy_eV_per_atom": -3.077, "band_gap_eV": 4.63, "least_direct_gap_eV": 4.63, "magnetic_order": "none"}, "structure": {"cell": {"a": 5.625, "c": 22.684}, "sites": [["Na", "2c", "1/3", "2/3", 0.25], ["Al", "2a", 0, 0, 0], ["Al", "4f", "1/3", "2/3", 0.525], ["Al", "4f", "1/3", "2/3", 0.6753], ["Al", "12k", 0.1673, 0.3346, 0.1067], ["O", "2d", "1/3", "2/3", 0.75], ["O", "4e", 0, 0, 0.1419], ["O", "4f", "1/3", "2/3", 0.0553], ["O", "12k", 0.1569, 0.3138, 0.5499], ["O", "12k", 0.4966, 0.9932, 0.1459]], "relaxed_in": "vdW-DF-cx", "starting_structure": "a calculated one from the Materials Project", "before_relaxation": {"space_group": "P6_3/mmc", "cell": {"a": 5.591, "c": 22.546}, "sites": [["Na", "2c", "1/3", "2/3", 0.25], ["Al", "2a", 0, 0, 0], ["Al", "4f", "1/3", "2/3", 0.525], ["Al", "4f", "1/3", "2/3", 0.6754], ["Al", "12k", 0.1675, 0.335, 0.1068], ["O", "2d", "1/3", "2/3", 0.75], ["O", "4e", 0, 0, 0.1415], ["O", "4f", "1/3", "2/3", 0.0554], ["O", "12k", 0.1571, 0.3142, 0.5499], ["O", "12k", 0.4968, 0.9936, 0.1459]]}}, "notes_on_the_results": {"notes": ["Relaxed NaAl₁₁O₁₇: space group P6_3/mmc, 58 atoms in the primitive cell, 10.72 Å³ per atom, 3.16 g/cm³", "Neighbours: Na has 9 O (6 at 2.85 and 3 at 3.25 Å). Al1 and Al4 have 6 O at 1.81 to 2.04 Å [AlO₆ octahedron, uneven bonds, angles 81 to 101°]. Al2 has 4 O (3 at 1.81 and 1 at 1.82 Å) [AlO₄ tetrahedron]. Al3 has 4 O (1 at 1.69 and 3 at 1.79 Å) [AlO₄ tetrahedron]. O1 has 2 Al at 1.69 Å (180° apart) and 3 Na at 3.25 Å. O2 has 3 Al at 1.81 Å. O3 and O4 have 4 Al at 1.81 to 2.04 Å. O5 has 3 Al (1 at 1.79 and 2 at 1.83 Å) and 1 Na at 2.85 Å. The shortest Al–Al distance is 2.80 Å and Na–Al 3.63 Å.", "Formation energy: −3.077 eV per atom, from bcc Na (space group Im-3m), fcc Al (space group Fm-3m) and O₂ molecules.", "Magnetism: no moments survive from a start with parallel spins.", "Band gap (vdW-DF-cx): 4.63 eV, direct, at Γ."]}, "run_times": {"this_calculation": ["The learned potential PET-MAD, first guess at the structure, which DFT may not use (58 atoms): 25 s on 4 vCPUs (AMD EPYC).", "VASP, vdW-DF-cx single point (58 atoms, 16 k-points, spin-polarised, light settings): 2.2 min on 32 vCPUs (Intel Xeon).", "The learned potential PET-OMat, finite-difference Hessian to precondition DFT's relaxation, 2 runs (58 atoms): 13 to 18 s each on 4 vCPUs (AMD EPYC).", "VASP, vdW-DF-cx relaxation, 2 runs (58 atoms): 8.1 min (54 k-points, 3 steps) and 8.2 min (16 k-points, 4 steps) on 32 vCPUs (AMD EPYC).", "VASP, vdW-DF-cx single point with band energies, 2 runs (58 atoms, 16 k-points): 3.5 min (bands at 7 k-points) and 6.7 min (bands at 31 k-points) on 32 vCPUs.", "Together these used 15 vCPU-hours."]}}